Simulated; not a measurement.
{"formula": "URuSi", "space_group": "Pnma", "property": "Mössbauer parameters", "of": {"nucleus": "99Ru"}, "method": {"name": "r²SCAN", "program": "dft", "known_error": "In our tests its isomer shifts missed 11 measured ones by 0.06 mm/s on average, of a range of 1.9."}, "notes": ["The parameters are for atoms at rest. Velocities are for the γ ray of 89.4 keV. The coupling is eQVzz, for the excited level's tabulated quadrupole moment Q of +231 mb (Stone, IAEA, INDC(NDS)-0833, 2021).", "The hyperfine field rests on the calculated magnetic order, leaves out its orbital and dipolar parts, which can be as large, and isn't given as a value. In our tests on two oxides, with parallel spins, it was 0.9 and 2.9 times the measured one.", "The isomer shift is against Ru metal, from the density at the nucleus by a straight line that is fitted to the measured shifts of 11 sites. Four of those are complex ions, which we calculated in salts of our own choice. We haven't compared this nucleus's calculated couplings with measured ones.", "Spin–orbit coupling is left out, which can move the gradients at and beside U. In our tests it moved some heavy elements' by next to nothing, and Bi's in Bi₂Se₃ by over half.", "The gradients are those of the magnetic state, whose order, uneven filling of the orbitals or slight distortion can give a site a gradient or an asymmetry that the structure's symmetry forbids.", "A range runs over a site's atoms, which the magnetic state makes differ.", "The remaining notes are on the crystal's structure and ground state.", "A partly filled 5f shell has several states in r²SCAN, and a calculation can end in one that is up to 0.1 eV per atom above the lowest, with another gap and another ranking of the magnetic orders. In our tests, r²SCAN's volumes for metals with moments on uranium ran from 4% too small to 7% too large.", "DFT can miss strong correlation in the 5f bands of uranium, so the real states at the Fermi level may be quite different.", "r²SCAN can give a metal moments that are too large, or that the real one lacks, and can choose the wrong order."], "caution": "The crystal's structure or ground state is in some doubt; see the notes after the results.", "structure": {"cell": {"a": 7.232, "b": 4.32, "c": 6.79}, "sites": [["U", "4c", 0.0207, 0.25, 0.169], ["Ru", "4c", 0.362, 0.25, 0.9318], ["Si", "4c", 0.1976, 0.25, 0.6116]], "relaxed_in": "r²SCAN", "starting_structure": "a calculated one from the Materials Project"}, "values": {"sites": {"Ru": {"isomer_shift_mm_per_s": -0.16, "quadrupole_coupling_mm_per_s": 0.24, "Vzz_1e21_V_per_m2": {"from": 3.04, "to": 3.2}, "asymmetry": {"from": 0.48, "to": 0.5}, "Vzz_axis": "towards a neighbouring Si", "contact_hyperfine_field_T": null}}}, "ground_state": {"method": "r²SCAN", "program": "dft", "energy_above_hull_meV_per_atom": null, "magnetic_order": "antiferromagnetic"}, "notes_on_the_results": {"notes": ["At Ru the calculation gives a contact hyperfine field of size 0.3 to 4.8 T.", "By Löwdin's projections, Ru's d orbitals hold 7.34 electrons, and dxy + dx²−y² − (dxz + dyz)/2 − dz² is +0.08, with z along the axis of Vzz. These counts move charge from anions to cations, so they compare only between sites with like neighbours, and to about 0.03 electron. A positive imbalance makes Vzz more positive, but uneven p orbitals, which aren't counted, often outweigh it.", "The remaining notes are on the crystal's structure and ground state.", "Learned potentials relaxed some other structures of this formula and put them higher, and DFT didn't calculate them, so one may still be lower.", "The ground state's moments on uranium are the spins alone, without the orbital moments that spin–orbit coupling brings. The real moments on uranium, and their order, may be quite different, and in many such metals they vanish.", "Its starting structure has U atoms only 2.90 Å apart, so it was also relaxed from the more open forms that r²SCAN gives UIrSi and URhSi. Its ground state, which is the lowest of the three, comes from one of those.", "Its structure is the one to which parallel spins relaxed, since relaxing its own order promised next to no gain. That leaves forces of up to 0.07 eV/Å."]}, "run_times": {"this_property": ["r²SCAN single point with electric field gradients, 2 runs (24 atoms, spin-polarised): 4.2 min (216 k-points) and 11 min (450 k-points) on 16 vCPUs (Intel Xeon).", "r²SCAN single point (24 atoms, 216 k-points, spin-polarised): 12 min on 16 vCPUs (Intel Xeon).", "Together these used 7.2 vCPU-hours."]}}